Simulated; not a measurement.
{"formula": "CaMg2F6", "space_group": "C2/m", "property": "Seebeck coefficient against doping and temperature", "of": {"carriers": "holes"}, "method": {"name": "Boltzmann equation at a constant relaxation time, on HSE06's bands with spin–orbit coupling, as our own script fitted them to its levels and r²SCAN's", "program": "The DFT code and BoltzTraP2 26.3.1", "known_error": "In our only tests with gaps over 1 eV in r²SCAN, on three oxides and TiCoSb, whose gaps reach 2.2 eV, it fell short of all 14 measured coefficients, typically by a third."}, "notes": ["BoltzTraP2 interpolated the bands from 157 k-points that symmetry leaves distinct, and misses further points near the edges by about 1 meV.", "Each mass is that of one parabolic band with as many holes and the same conductivity or Seebeck coefficient.", "The values without an axis are for grains of all orientations side by side. In so low a symmetry the axes are the conductivity's principal ones, which are found anew at each doping and temperature.", "While one sign of carrier conducts, the coefficient depends on how the relaxation time changes with energy, and not on its length. The second set of values has scattering in proportion to the density of states, which in doped crystals missed measurements by more, nearly always falling short, and sometimes had the wrong sign.", "Doping only moves the Fermi level in the static crystal's bands, which is crude at 10²¹ per cm³. Phonon drag and polarons are left out, and whether the crystal can be so doped or so heated isn't calculated.", "The remaining notes are on the crystal's structure and ground state.", "The gap of a halide in r²SCAN is typically 25 to 35% too narrow, by our tests."], "caution": "Some of these results are doubtful; see the notes after them.", "values": {"net_doping_per_cm3": [1e+18, 1e+19, 1e+20, 1e+21], "seebeck_coefficient_microvolt_per_K": {"300 K": [845, 647, 448, 250], "600 K": [901, 703, 505, 306], "900 K": [937, 739, 541, 343]}, "seebeck_coefficient_with_scattering_by_density_of_states_microvolt_per_K": {"300 K": [814, 615, 418, 224], "600 K": [894, 696, 497, 300], "900 K": [938, 740, 541, 344]}, "seebeck_coefficient_by_axis_microvolt_per_K": {"best conducting": {"300 K": [832, 633, 435, 237], "600 K": [889, 691, 492, 294], "900 K": [926, 728, 530, 332]}, "second": {"300 K": [854, 656, 458, 258], "600 K": [916, 718, 520, 322], "900 K": [959, 760, 562, 364]}, "third": {"300 K": [872, 673, 475, 274], "600 K": [910, 712, 513, 313], "900 K": [930, 732, 533, 334]}}, "conductivity_over_relaxation_time_1e18_per_ohm_m_s": {"300 K": [0.0022, 0.022, 0.22, 2.1], "600 K": [0.0015, 0.015, 0.15, 1.4], "900 K": [0.0012, 0.012, 0.12, 1.1]}, "conductivity_over_relaxation_time_by_axis_1e18_per_ohm_m_s": {"best conducting": {"300 K": [0.0036, 0.036, 0.36, 3.4], "600 K": [0.0022, 0.022, 0.22, 2.1], "900 K": [0.0016, 0.016, 0.16, 1.6]}, "second": {"300 K": [0.0018, 0.018, 0.17, 1.7], "600 K": [0.0013, 0.013, 0.13, 1.2], "900 K": [0.0011, 0.011, 0.11, 1.1]}, "third": {"300 K": [0.0012, 0.012, 0.12, 1.2], "600 K": [0.00095, 0.0095, 0.095, 0.93], "900 K": [0.00075, 0.0075, 0.075, 0.74]}}, "fermi_level_below_the_valence_band_top_eV": {"300 K": [-0.2, -0.14, -0.08, -0.02], "600 K": [-0.45, -0.34, -0.22, -0.09], "900 K": [-0.72, -0.54, -0.36, -0.18]}, "conductivity_mass_in_electron_masses": {"300 K": [13, 13, 13, 13], "600 K": [19, 19, 19, 20], "900 K": [24, 24, 24, 25]}, "seebeck_mass_in_electron_masses": {"300 K": [15, 15, 15, 15], "600 K": [12, 12, 12, 12], "900 K": [10, 10, 10, 10]}, "highest_power_factor_over_relaxation_time_1e10_W_per_m_K2_s": {"300 K": 13, "600 K": 13, "900 K": 13}, "doping_at_that_power_factor_per_cm3": {"300 K": 1e+21, "600 K": 1e+21, "900 K": 1e+21}, "seebeck_coefficient_at_that_power_factor_microvolt_per_K": {"300 K": 250, "600 K": 306, "900 K": 343}, "gap_of_these_bands_eV": 9.35}, "structure": {"cell": {"a": 9.929, "b": 3.816, "c": 7.023, "beta": 118.04}, "sites": [["Ca", "2a", 0, 0, 0], ["Mg", "4i", 0.1732, 0, 0.5976], ["F", "4i", 0.0158, 0, 0.69], ["F", "4i", 0.2926, 0, 0.4208], ["F", "4i", 0.3482, 0, 0.8833]], "relaxed_in": "r²SCAN", "starting_structure": "a calculated one from the Alexandria database"}, "ground_state": {"method": "r²SCAN", "program": "dft", "energy_above_hull_meV_per_atom": 41, "magnetic_order": "none"}, "notes_on_the_results": {"notes": ["The holes are so heavy that they may hop rather than move in bands, which the calculation assumes.", "The bands are r²SCAN's, corrected by a fit to HSE06's own levels at 59 k-points. Near the edges the fit misses a point that is left out of it by about 1 meV, on average.", "The bands have a gap of 9.35 eV, against a gap of 7.96 eV in r²SCAN with spin–orbit coupling.", "Within 0.3 eV of their top, the valence bands have maxima at the zone-boundary point k = (0, 0, 0.5) (one valley), at the zone-boundary point k = (0.5, 0.5, −0.5) (2 valleys, 0.02 eV lower), at the zone-boundary point k = (1, 0, 0) (one valley, 0.09 eV lower), at the zone-boundary point k = (0.5, 0.5, −0.5) (2 valleys, 0.09 eV lower) and further off at other points. Here k is in the reciprocal axes of the conventional cell. Valleys with a barrier of under 15 meV between them count as one.", "The highest power factor is sought among the dopings of 10¹⁷ to 10²¹ per cm³ that give the coefficient the carriers' own sign, and leave the Fermi level within 0.5 eV of the gap. At 300, 600 and 900 K it is still rising at one of those limits."]}, "run_times": {"this_property": ["r²SCAN+SOC single point with band energies, 4 runs (9 atoms, 100 k-points): from 9 s (bands at 18 k-points) to 15 s (bands at 104 k-points) on 16 vCPUs (AMD EPYC), summing to 48 s.", "Gaussian-process model of a hybrid's correction to the bands, 3 runs: 1 to 2 s each on 4 vCPUs, summing to 5 s.", "HSE06+SOC single point with band energies, 2 runs (9 atoms, 50 k-points, light settings): 31 s (bands at 18 k-points) and 44 s (bands at 23 k-points) on 16 vCPUs (AMD EPYC).", "BoltzTraP2, band interpolation and Boltzmann transport (9 atoms, 12 bands, 157 irreducible k-points): 9 s on 4 vCPUs (AMD EPYC).", "BoltzTraP2, band interpolation and search for valleys (9 atoms, 12 bands, 157 irreducible k-points): 5 s on 4 vCPUs (AMD EPYC).", "Together these used 34 vCPU-minutes."]}}